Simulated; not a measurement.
{"formula": "C30H22N2O2S4", "space_group": "P-1", "property": "Bader charges", "method": {"name": "r²SCAN+rVV10, with Bader's analysis of the density", "program": "our DFT code", "known_error": "In our tests on over 100 crystals, our DFT code's and VASP's mean charges of an element differed by 0.01 e in the median, and by about 0.3 e at most, in perchlorates, where our DFT code's match a calculation with all the electrons."}, "notes": ["Sites are numbered by element in the order of the structure's list, and are given only where an element's atoms differ by 0.05 e or more.", "A Bader charge is not an oxidation state: in a salt it's usually smaller, and in an alloy it also counts how the atoms share the space.", "Our own script averages the atoms' charges, and gives any maximum of the density on a bond between two like atoms of a non-metal or metalloid to those atoms."], "caution": "The crystal's structure or ground state is in some doubt; see the notes after the results.", "structure": {"cell": {"a": 7.54, "b": 8.086, "c": 10.093, "alpha": 87.49, "beta": 82.96, "gamma": 90.69}, "sites": [["C", "2i", 0.002, 0.467, 0.4382], ["C", "2i", 0.0205, 0.9279, 0.3725], ["C", "2i", 0.0417, 0.8558, 0.245], ["C", "2i", 0.0423, 0.6314, 0.7883], ["C", "2i", 0.095, 0.1284, 0.8385], ["C", "2i", 0.1394, 0.9864, 0.5861], ["C", "2i", 0.1611, 0.9151, 0.4545], ["C", "2i", 0.1541, 0.38, 0.3728], ["C", "2i", 0.2002, 0.7719, 0.202], ["C", "2i", 0.2475, 0.2295, 0.166], ["C", "2i", 0.2455, 0.0408, 0.7986], ["C", "2i", 0.2677, 0.9703, 0.6735], ["C", "2i", 0.3167, 0.8362, 0.4056], ["C", "2i", 0.3359, 0.764, 0.2814], ["C", "2i", 0.371, 0.3414, 0.0703], ["H", "2i", 0.0747, 0.1856, 0.9341], ["H", "2i", 0.212, 0.7169, 0.1052], ["H", "2i", 0.1678, 0.1473, 0.1133], ["H", "2i", 0.295, 0.4168, 0.0055], ["H", "2i", 0.3215, 0.1543, 0.232], ["H", "2i", 0.3488, 0.0248, 0.8639], ["H", "2i", 0.3875, 0.9007, 0.6464], ["H", "2i", 0.4276, 0.8301, 0.4639], ["H", "2i", 0.4593, 0.7018, 0.2492], ["H", "2i", 0.4491, 0.4226, 0.1254], ["H", "2i", 0.4644, 0.2666, 0.0079], ["O", "2i", 0.0905, 0.6611, 0.895], ["N", "2i", 0.1205, 0.3246, 0.2521], ["S", "2i", 0.1724, 0.5241, 0.6605], ["S", "2i", 0.3448, 0.3527, 0.4346]], "relaxed_in": "r²SCAN+rVV10", "starting_structure": "a measured one from the Crystallography Open Database"}, "values": {"mean_charges_e": {"C": 0.09, "H": 0.05, "O": -1.2, "N": -1.29, "S": 0.26}, "charges_of_unlike_sites_e": {"C1": -0.12, "C2": -0.03, "C3": -0.02, "C4": 1.39, "C5": -0.05, "C6": -0.02, "C7": -0.02, "C8": 0.13, "C9": -0.06, "C10": 0.34, "C11": -0.02, "C12": -0.04, "C13": -0.04, "C14": -0.04, "C15": -0.02, "H1": 0.08, "H2": 0.08, "H3": 0.06, "H4": 0.04, "H5": 0.07, "H6": 0.04, "H7": 0.06, "H8": 0.06, "H9": 0.05, "H10": 0.03, "H11": 0.02, "S1": 0.3, "S2": 0.21}, "mean_basin_volumes_Å3": {"C": 9.7, "H": 6.7, "O": 19.4, "N": 10.6, "S": 25.7}}, "ground_state": {"method": "r²SCAN+rVV10", "program": "our DFT code", "energy_above_hull_meV_per_atom": 168, "magnetic_order": "none"}, "notes_on_the_results": {"notes": ["The remaining notes are on the crystal's structure and ground state.", "Its volume ends 6% smaller than in the measured structure from which it began. The calculation leaves out thermal and zero-point expansion.", "In our tests on crystals of molecules, so narrow a gap in r²SCAN+rVV10 was typically 25 to 40% narrower than HSE06's, which may itself be too narrow."]}, "run_times": {"this_property": ["Our DFT code, r²SCAN+rVV10 single point with Bader charges (60 atoms, 72 k-points): 47 s on 16 vCPUs (Intel Xeon)."]}}